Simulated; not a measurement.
{"title": "The residual resistivity of Ta (bcc) with Ag on sites of Ta, 6.0 for each 100 of all its sites", "composition, at.%": {"Ta": 94.0, "Ag": 6.0}, "the perfect crystal": "Ta (bcc), Im-3m (229)", "series": ["The residual resistivity of Ta (bcc) with Ag on sites of Ta", "The residual resistivity of Ta (bcc) with defects, about 6 for each 100 of all the crystal's sites", "The residual resistivity of metals with Ag on sites of the host, about 6 for each 100 of all the crystal's sites"], "method": "The Kubo–Greenwood formula, summed by our own script on the levels and velocities of plane-wave PAW DFT in VASP 6.6.1, in r²SCAN, PBEsol and LDA, all on structures that PBEsol relaxed at 400 eV on 2×2×2 k-points. Each method has one self-consistent run on each cell, on 8 other inequivalent k-points, at 400 eV, with a Gaussian smearing of 0.1 eV and the PBE PAW datasets Ag and Ta. The runs have no spin, and no moments were tried. A periodic cell conducts perfectly by itself, so each one's conductivity, as a mean over directions, was summed with an added scattering rate η of 0.1 to 0.5 eV (a Lorentzian's half width), and fitted to 1/(ρ + aη) + cη. The result is the cells' mean ρ, and the extrapolation is our own. The atoms are at rest, so it leaves out phonons, as well as grain boundaries, surfaces, spin–orbit coupling and localisation beyond the cell.", "structures found by": "Three supercells of different shapes each had 200 Ta sites. In each, 12 random Ta atoms were replaced by Ag. Each cell was shaken and relaxed on the learned potential PET-MAD, and PBEsol then relaxed its atoms and its cell. The disorder is frozen in, and wasn't annealed. We didn't calculate whether the crystal would hold so much, or would hold it in this form, so a real film may instead have other defects, clusters or a second phase.", "our tests": "We compared about 680 of our results with about 3 defects for each 100 sites, in PBEsol, with the dilute limit by another method and program, which they needn't match exactly. In hosts with ample carriers, about 530 defects with no spin gave a median of 0.99 times that limit, with four fifths between 0.78 and 1.22 times, and all between 0.3 and 2.5. Another 70 weak scatterers, whose limit is under 5 µΩ·cm, gave 0.8 to 2.3 times, and 34 that were run with spin 0.2 to 1.9. In semimetals and other hosts with few carriers, 46 gave 0.1 to 3.3 times. That leaves out the cases that we call unresolved and ten whose guests lay in another place, and no larger amount was compared. The functionals share these errors, so their spread is no bound on them.", "lab check": "This method narrowly passed its lab check on crystals. r²SCAN (or PBEsol, for three with moments) was off by a factor of 1.32 on average, where our limit for passing is 1.35, against the measured residual resistivities of 21 crystals with 2 to 26% of vacancies or solutes. It gave 0.6 to 1.3 times the measured value, but 3.5 times for one nitride whose perfect crystal is unstable. It put in the right order all ten pairs that differ only in amount, and whose measured values differ by over 20%. None had interstitials or exchanged atoms, and none was of NiAl, TiN, Ru, Mo, Rh or Ir.", "results": {"r²SCAN": {"the residual resistivity, in µΩ·cm": 29.4, "the same from each cell alone, µΩ·cm": [30.7, 28.3, 29.3], "the same from η of 0.2 to 0.6 eV, µΩ·cm": 30.3, "the same for the perfect crystal, which should give zero, µΩ·cm": 0.0, "states at the Fermi level, per eV and atom": 1.0, "the perfect crystal's states there": 1.2}, "PBEsol": {"the residual resistivity, in µΩ·cm": 28.0, "the same from each cell alone, µΩ·cm": [29.4, 27.3, 27.2], "the same from η of 0.2 to 0.6 eV, µΩ·cm": 28.8, "the same for the perfect crystal, which should give zero, µΩ·cm": 0.0, "states at the Fermi level, per eV and atom": 1.1, "the perfect crystal's states there": 1.3}, "LDA": {"the residual resistivity, in µΩ·cm": 27.4, "the same from each cell alone, µΩ·cm": [29.0, 27.3, 26.0], "the same from η of 0.2 to 0.6 eV, µΩ·cm": 28.3, "the same for the perfect crystal, which should give zero, µΩ·cm": 0.0, "states at the Fermi level, per eV and atom": 1.1, "the perfect crystal's states there": 1.3}}, "the methods' range, as % of their mean": 7, "the resistivity over the number of defects for each 100 of all the sites, µΩ·cm": {"r²SCAN": 4.9, "PBEsol": 4.7, "LDA": 4.6}, "each element's rough share of the states at the Fermi level within the atoms' spheres, in r²SCAN, %": {"Ta": 98, "Ag": 2}, "the relaxed cells, in PBEsol": {"density, g/cm³": 16.8, "the perfect crystal's density, g/cm³": 17.1, "swelling over the perfect crystal with as many sites, % by volume (unsure by 0.5 points or more)": -0.4, "the largest principal strain of any cell against the perfect crystal, at equal volumes, % (unsure by up to 2 points)": 0.4, "rms move of the atoms from their sites, Å": 0.04, "shortest and typical distance from an atom of the first element to the nearest of the second, Å": {"Ag–Ag": [2.8, 3.63], "Ag–Ta": [2.82, 2.84], "Ta–Ta": [2.72, 2.8]}}, "the first cell": {"vectors, Å": [[-3.257, -6.535, -13.082], [3.269, -13.078, 6.542], [-14.706, -1.629, 4.915]], "atoms, Å": [["Ag", -4.89, -18.0, -4.89], ["Ag", -8.16, -17.97, 1.65], ["Ag", -1.61, -14.7, -1.62], ["Ag", 0.01, -13.08, 0.0], ["Ag", -9.8, -9.87, 0.01], ["Ag", -9.8, -6.46, 0.01], ["Ag", -9.78, -13.09, 6.54], ["Ag", -1.64, -4.9, -1.73], ["Ag", 0.0, -9.79, 3.27], ["Ag", -4.96, -8.18, 4.92], ["Ag", -1.64, -4.89, 1.71], ["Ag", -11.44, -4.9, 4.91], ["Ta", -9.78, -19.62, -3.26], ["Ta", -8.17, -17.98, -4.93], ["Ta", -6.51, -16.35, -6.55], ["Ta", -6.55, -19.64, -3.22], ["Ta", -3.23, -16.32, -6.54], ["Ta", -1.58, -14.69, -8.15], ["Ta", -1.62, -17.96, -4.9], ["Ta", -14.72, -14.72, -4.91], ["Ta", -13.03, -13.09, -6.51], ["Ta", -14.72, -17.98, -1.63], ["Ta", -13.08, -16.36, -3.27], ["Ta", -11.43, -14.73, -4.91], ["Ta", -9.85, -13.05, -6.51], ["Ta", -8.15, -11.44, -8.16], ["Ta", -6.57, -9.77, -9.76], ["Ta", -4.89, -8.17, -11.45], ["Ta", -13.04, -19.63, 0.02], ["Ta", -11.42, -17.97, -1.63], ["Ta", -9.78, -16.35, -3.27], ["Ta", -8.15, -14.72, -4.91], ["Ta", -6.51, -13.05, -6.51], ["Ta", -4.9, -11.46, -8.16], ["Ta", -3.22, -9.77, -9.79], ["Ta", -8.15, -17.98, -1.64], ["Ta", -6.55, -16.32, -3.23], ["Ta", -4.9, -14.72, -4.91], ["Ta", -3.26, -13.1, -6.54], ["Ta", -1.64, -11.45, -8.19], ["Ta", -4.89, -17.97, -1.62], ["Ta", -3.24, -16.34, -3.24], ["Ta", -1.62, -14.71, -4.92], ["Ta", 0.02, -16.38, -3.3], ["Ta", -16.36, -9.79, -6.5], ["Ta", -14.7, -8.16, -8.18], ["Ta", -14.71, -11.44, -4.9], ["Ta", -13.02, -9.76, -6.5], ["Ta", -11.43, -8.17, -8.16], ["Ta", -14.69, -14.71, -1.61], ["Ta", -13.08, -13.08, -3.29], ["Ta", -11.44, -11.44, -4.89], ["Ta", -9.81, -9.81, -6.55], ["Ta", -8.16, -8.15, -8.17], ["Ta", -6.49, -6.57, -9.78], ["Ta", -13.06, -16.35, 0.03], ["Ta", -11.44, -14.71, -1.64], ["Ta", -9.79, -13.08, -3.28], ["Ta", -8.16, -11.45, -4.9], ["Ta", -6.54, -9.82, -6.54], ["Ta", -4.89, -8.19, -8.16], ["Ta", -3.28, -6.53, -9.81], ["Ta", -11.43, -17.98, 1.64], ["Ta", -9.83, -16.33, -0.02], ["Ta", -8.18, -14.71, -1.61], ["Ta", -6.51, -13.1, -3.28], ["Ta", -4.9, -11.42, -4.89], ["Ta", -3.26, -9.81, -6.55], ["Ta", -16.32, -9.8, -3.26], ["Ta", -6.49, -16.31, -0.04], ["Ta", -4.88, -14.7, -1.63], ["Ta", -3.29, -13.04, -3.29], ["Ta", -1.63, -11.45, -4.89], ["Ta", -3.3, -16.38, 0.04], ["Ta", 0.02, -13.04, -3.29], ["Ta", 0.04, -16.37, 0.04], ["Ta", -14.69, -8.17, -4.9], ["Ta", -13.1, -6.56, -6.56], ["Ta", -14.69, -11.44, -1.61], ["Ta", -13.06, -9.8, -3.27], ["Ta", -11.41, -8.16, -4.87], ["Ta", -9.77, -6.55, -6.59], ["Ta", -13.06, -13.07, 0.01], ["Ta", -11.46, -11.48, -1.65], ["Ta", -9.8, -9.8, -3.25], ["Ta", -8.18, -8.17, -4.87], ["Ta", -6.54, -6.52, -6.54], ["Ta", -4.89, -4.9, -8.18], ["Ta", -13.05, -16.38, 3.24], ["Ta", -11.45, -14.71, 1.65], ["Ta", -9.79, -13.11, -0.01], ["Ta", -8.12, -11.48, -1.67], ["Ta", -6.54, -9.81, -3.24], ["Ta", -4.91, -8.18, -4.9], ["Ta", -3.26, -6.53, -6.54], ["Ta", -9.84, -16.29, 3.3], ["Ta", -8.16, -14.68, 1.65], ["Ta", -6.53, -13.08, 0.01], ["Ta", -4.89, -11.44, -1.63], ["Ta", -3.26, -9.79, -3.27], ["Ta", -1.64, -8.17, -4.91], ["Ta", -6.5, -16.31, 3.3], ["Ta", -4.88, -14.7, 1.64], ["Ta", -3.29, -13.05, 0.02], ["Ta", -1.65, -11.42, -1.64], ["Ta", -14.69, -11.44, 1.64], ["Ta", -1.65, -14.71, 1.65], ["Ta", 1.66, -14.73, 1.65], ["Ta", -16.32, -6.51, -3.27], ["Ta", -14.68, -8.16, -1.61], ["Ta", -13.08, -6.55, -3.23], ["Ta", -13.04, -9.81, 0.0], ["Ta", -11.44, -8.15, -1.65], ["Ta", -9.77, -6.56, -3.23], ["Ta", -8.17, -4.9, -4.87], ["Ta", -13.06, -13.05, 3.29], ["Ta", -11.45, -11.46, 1.69], ["Ta", -8.13, -8.17, -1.63], ["Ta", -6.53, -6.52, -3.26], ["Ta", -4.88, -4.89, -4.91], ["Ta", -11.46, -14.74, 4.88], ["Ta", -9.8, -13.08, 3.27], ["Ta", -8.15, -11.48, 1.67], ["Ta", -6.54, -9.8, 0.02], ["Ta", -4.91, -8.16, -1.64], ["Ta", -3.3, -6.57, -3.32], ["Ta", -1.63, -4.9, -4.93], ["Ta", -9.79, -16.34, 6.54], ["Ta", -8.13, -14.75, 4.89], ["Ta", -6.52, -13.07, 3.29], ["Ta", -4.89, -11.42, 1.65], ["Ta", -3.23, -9.79, 0.02], ["Ta", -1.63, -8.16, -1.62], ["Ta", -4.89, -14.72, 4.92], ["Ta", -3.25, -13.05, 3.27], ["Ta", -1.68, -11.44, 1.63], ["Ta", 0.0, -9.77, -0.01], ["Ta", -1.61, -14.69, 4.9], ["Ta", 0.01, -13.09, 3.28], ["Ta", -13.05, -13.08, 6.53], ["Ta", -14.69, -4.89, -1.62], ["Ta", -14.65, -8.2, 1.59], ["Ta", -13.05, -6.53, 0.01], ["Ta", -11.46, -4.84, -1.65], ["Ta", -13.07, -9.79, 3.28], ["Ta", -11.46, -8.15, 1.67], ["Ta", -8.14, -4.85, -1.66], ["Ta", -6.52, -3.26, -3.27], ["Ta", -11.46, -11.44, 4.89], ["Ta", -9.8, -9.79, 3.29], ["Ta", -8.14, -8.17, 1.66], ["Ta", -6.5, -6.52, 0.02], ["Ta", -4.89, -4.9, -1.63], ["Ta", -3.3, -3.24, -3.34], ["Ta", -11.48, -14.71, 8.19], ["Ta", -8.14, -11.41, 4.88], ["Ta", -6.57, -9.83, 3.23], ["Ta", -4.91, -8.16, 1.63], ["Ta", -3.28, -6.54, 0.0], ["Ta", -8.14, -14.75, 8.22], ["Ta", -6.5, -13.04, 6.55], ["Ta", -4.89, -11.44, 4.92], ["Ta", -3.26, -9.81, 3.26], ["Ta", -1.67, -8.15, 1.61], ["Ta", 0.02, -6.51, 0.0], ["Ta", -3.28, -13.1, 6.52], ["Ta", -1.66, -11.45, 4.91], ["Ta", 0.04, -13.11, 6.53], ["Ta", 1.64, -11.45, 4.91], ["Ta", -14.64, -4.87, 1.62], ["Ta", -13.08, -6.54, 3.25], ["Ta", -11.47, -4.85, 1.66], ["Ta", -9.8, -3.25, 0.01], ["Ta", -13.05, -9.79, 6.52], ["Ta", -11.47, -8.17, 4.89], ["Ta", -9.76, -6.56, 3.26], ["Ta", -8.16, -4.85, 1.66], ["Ta", -6.49, -3.26, 0.01], ["Ta", -11.43, -11.41, 8.2], ["Ta", -9.81, -9.79, 6.55], ["Ta", -8.2, -8.17, 4.89], ["Ta", -6.58, -6.49, 3.24], ["Ta", -4.89, -4.92, 1.64], ["Ta", -3.28, -3.24, 0.0], ["Ta", -1.63, -1.64, -1.65], ["Ta", -9.81, -13.09, 9.83], ["Ta", -8.16, -11.43, 8.21], ["Ta", -6.58, -9.85, 6.57], ["Ta", -3.28, -6.56, 3.28], ["Ta", -0.01, -3.25, 0.0], ["Ta", -1.64, -8.15, 4.94], ["Ta", 0.01, -6.57, 3.31], ["Ta", -13.11, -3.22, 3.25], ["Ta", -13.11, -6.57, 6.58], ["Ta", -9.76, -3.25, 3.26], ["Ta", -8.15, -1.63, 1.63], ["Ta", -8.16, -4.9, 4.9], ["Ta", -6.52, -3.26, 3.28], ["Ta", -4.89, -1.64, 1.64], ["Ta", -0.01, -0.03, 0.0]]}, "run_times": ["relaxations with the learned potential PET-MAD, and not DFT, 4 runs (200 atoms): 19 to 104 s each on 4 vCPUs (AMD EPYC, Intel Xeon).", "PBEsol relaxation, in VASP, 5 runs (200 atoms): 259 to 2,921 s each on 32 vCPUs (AMD EPYC).", "r²SCAN single point with optical matrix elements, in VASP, 6 runs (200 atoms): 2,377 to 3,719 s each on 32 vCPUs (AMD EPYC, Intel Xeon).", "PBEsol single point with optical matrix elements, in VASP, 6 runs (200 atoms): 925 to 5,071 s each on 32 vCPUs (AMD EPYC, Intel Xeon).", "LDA single point with optical matrix elements, in VASP, 6 runs (200 atoms): 1,363 to 3,723 s each on 32 vCPUs (AMD EPYC, Intel Xeon)."]}